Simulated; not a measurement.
{"formula": "WNiPd", "space_group": "Cmcm", "property": "orbital make-up of the electronic states", "method": {"name": "r²SCAN, with Löwdin's projections of the states", "program": "our DFT code", "known_error": "In our tests on 61 crystals, our DFT code and VASP agreed within 0.05 eV on a centre and 1 point on a share nine times in ten, but another choice of orbitals often changes a share by 10 to 60% of itself, and typically moves a centre by 0.1 eV, or by 0.3 for an early metal's d and 0.7 for a metal's p."}, "notes": ["Our DFT code projects the states on free atoms' orbitals, made orthogonal by Löwdin's method, and our own script averages over energy, so counts and shares are approximate.", "A shell's centre is the mean energy of the middle 80% of its filled states, over all its element's atoms, and its marks are the means around their 10% and 90% points. Its count includes its share of the bonds, so a formally empty shell has one too.", "Energies are from the Fermi level, and states are counted down to −12 eV, or −17 for W 5d. A shell may have gaps between its marks, so its centre is a mean and needn't be a level. Weight in a distant band can pull a mark far out, and the centre too.", "Densities of states are of both spins, and are converged to about 5%, except beside narrow peaks and in dips. Those at the Fermi level are averaged over about 0.1 eV, so beside a steep edge they take in its tail.", "The rest of the states lies in shells that aren't named, such as most elements' outer s, or in no orbital, as between the atoms. Most metals' empty p shells aren't projected on, so their neighbours' counts and shares take in part of that weight.", "These states are calculated without spin–orbit coupling, which would split W 5d."], "structure": {"cell": {"a": 2.69, "b": 13.946, "c": 4.307}, "sites": [["W", "4c", 0, 0.1048, 0.25], ["Ni", "4c", 0, 0.4512, 0.25], ["Pd", "4c", 0, 0.7852, 0.25]], "relaxed_in": "r²SCAN", "starting_structure": "a calculated one from the Alexandria database"}, "values": {"filled_shells": {"W 5d": {"electrons_per_atom": 5.0, "centre_eV": -3.24, "lower_mark_eV": -5.8, "upper_mark_eV": -0.7}, "Ni 3d": {"electrons_per_atom": 8.8, "centre_eV": -2.49, "lower_mark_eV": -4.4, "upper_mark_eV": -1.1}, "Pd 4d": {"electrons_per_atom": 9.2, "centre_eV": -3.94, "lower_mark_eV": -6.0, "upper_mark_eV": -1.7}}, "states_at_the_fermi_level_per_eV_per_atom": 0.6, "mean_states_per_eV_per_atom_in_ranges_from_the_fermi_level": {"−1.5 to 0 eV": 0.77, "−0.3 to 0 eV": 0.58, "0 to 0.3 eV": 0.65, "0 to 1.5 eV": 0.69}, "shares_at_the_fermi_level_percent": {"W 5d": 43, "Ni 3d": 25, "Pd 4d": 16, "the rest": 15}, "states_at_the_fermi_level_per_eV_per_atom_of_its_element": {"W 5d": 0.77, "Ni 3d": 0.46, "Pd 4d": 0.29}}, "ground_state": {"method": "r²SCAN", "program": "our DFT code", "energy_above_hull_meV_per_atom": 52, "magnetic_order": "none"}, "notes_on_the_results": {"notes": ["Within 1.5 eV of the Fermi level the density of states, per eV and atom and averaged over about 0.1 eV, is highest (1.72) at the lower end of that range. Within 1.5 eV of the Fermi level it is lowest (0.52) at +0.70 eV."]}, "run_times": {"this_property": ["Our DFT code, r²SCAN single point with density of states (6 atoms, 1,352 k-points, 9,375-point k-mesh for the density of states): 32 s on 16 vCPUs (AMD EPYC)."]}}